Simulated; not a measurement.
{"formula": "C14H8Cl2", "space_group": "P-1", "property": "band gap", "method": {"name": "HSE06, without phonons or spin–orbit coupling, but for the values that name the coupling", "program": "dft", "known_error": ""}, "notes": ["Coordinates of k are in the reciprocal axes of the conventional cell."], "structure": {"cell": {"a": 3.78, "b": 8.586, "c": 16.255, "alpha": 105.49, "beta": 90.56, "gamma": 100.13}, "sites": [["C", "2i", 0.0341, 0.3473, 0.4473], ["C", "2i", 0.034, 0.7186, 0.0236], ["C", "2i", 0.047, 0.2907, 0.8959], ["C", "2i", 0.0987, 0.8393, 0.1762], ["C", "2i", 0.125, 0.646, 0.4747], ["C", "2i", 0.1609, 0.4875, 0.4201], ["C", "2i", 0.2527, 0.7879, 0.4468], ["C", "2i", 0.2664, 0.8578, 0.0103], ["C", "2i", 0.3225, 0.4806, 0.3411], ["C", "2i", 0.3241, 0.9753, 0.1665], ["C", "2i", 0.3569, 0.872, 0.929], ["C", "2i", 0.4054, 0.7755, 0.3701], ["C", "2i", 0.4155, 0.9904, 0.084], ["C", "2i", 0.4389, 0.6201, 0.3164], ["H", "2i", 0.03, 0.8309, 0.2396], ["H", "2i", 0.0816, 0.3802, 0.0316], ["H", "2i", 0.2276, 0.3977, 0.8876], ["H", "2i", 0.2254, 0.907, 0.4875], ["H", "2i", 0.353, 0.3622, 0.3003], ["H", "2i", 0.4372, 0.0742, 0.2218], ["H", "2i", 0.4401, 0.389, 0.7446], ["H", "2i", 0.5032, 0.8859, 0.3506], ["Cl", "2i", 0.076, 0.1565, 0.3811], ["Cl", "2i", 0.1768, 0.7122, 0.8403]], "relaxed_in": "r²SCAN+rVV10", "starting_structure": "a measured one from the Crystallography Open Database"}, "values": {"band_gap_eV": 2.26, "gap_type": "indirect", "valence_top_at": "zone-boundary point k = (0, 0.5, −0.5)", "conduction_bottom_at": "Γ", "least_direct_gap_eV": 2.35, "least_direct_gap_at": "zone-boundary point k = (0, 0.5, −0.5)", "band_gap_with_spin_orbit_eV": 2.26}, "ground_state": {"method": "r²SCAN+rVV10", "program": "dft", "energy_above_hull_meV_per_atom": 172, "band_gap_eV": 1.71, "magnetic_order": "none"}, "notes_on_the_results": {"notes": ["Spin–orbit coupling doesn't change the gap in r²SCAN on this structure, and so is taken not to change HSE06's.", "The remaining notes are on the crystal's structure and ground state.", "Its volume ends 6% smaller than in the measured structure from which it began. The calculation leaves out thermal and zero-point expansion."]}, "run_times": {"this_property": ["HSE06 single point with band energies (48 atoms, 24 k-points, bands at 5 k-points): 20 s on 32 vCPUs (AMD EPYC).", "r²SCAN single point, 2 runs (48 atoms): 10 s (80 k-points) and 12 s (24 k-points) on 16 vCPUs.", "r²SCAN single point with band energies, 2 runs (48 atoms, 24 k-points): 16 s (bands at 30 k-points) and 19 s (bands at 68 k-points) on 16 vCPUs (Intel Xeon).", "r²SCAN+SOC single point with band energies (48 atoms, 24 k-points, with a search for the band edges over many further k-points): 44 s on 16 vCPUs (Intel Xeon).", "Together these used 38 vCPU-minutes.", "Of these, the runs added for a study of the band edges with spin–orbit coupling (methods run: r²SCAN, r²SCAN+SOC) used 27 vCPU-minutes.", "A calculation may also rest on runs that weren't added for it."]}}